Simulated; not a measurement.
{"formula": "GaF3", "space_group": "Fd-3m", "property": "electric field gradients and quadrupole couplings", "method": {"name": "r²SCAN", "program": "dft", "known_error": "In our tests on 74 crystals, 83 quadrupole couplings of various elements lay typically 10% from the measured ones, and within 25% four times in five, though small ones can be far off."}, "notes": ["The gradients are for atoms at rest. Vzz is the tensor's principal value of largest size. A coupling is the size of eQVzz/h, for the isotope's tabulated quadrupole moment Q (Stone, IAEA, INDC(NDS)-0833, 2021).", "The remaining notes are on the crystal's structure and ground state.", "The gap of a halide in r²SCAN is typically 25 to 35% too narrow, by our tests."], "values": {"sites": {"Ga": {"Vzz_1e21_V_per_m2": -0.9, "asymmetry": 0.0, "Vzz_axis": "along ⟨111⟩", "isotope": "69Ga", "quadrupole_coupling_size_MHz": 3.71, "highest_NQR_line_MHz": 1.86}, "F": {"Vzz_1e21_V_per_m2": 14.1, "asymmetry": 0.28}}}, "structure": {"origin_choice": 2, "cell": {"a": 10.056}, "sites": [["Ga", "16c", 0, 0, 0], ["F", "48f", 0.3135, 0.125, 0.125]], "relaxed_in": "r²SCAN", "starting_structure": "a calculated one from the Open Quantum Materials Database"}, "ground_state": {"method": "r²SCAN", "program": "dft", "energy_above_hull_meV_per_atom": 17, "magnetic_order": "none"}, "notes_on_the_results": {"notes": ["Among the atoms of Ga, Vzz lies along 4 different directions.", "By Löwdin's projections, Ga's p orbital along the axis of Vzz holds 0.36 electrons, and the two across it 0.34 each on average. These counts move charge from anions to cations, so they compare only between sites with like neighbours, and to about 0.03 electron. In our tests an imbalance of under 0.2 electron followed the gradient poorly.", "The remaining notes are on the crystal's structure and ground state.", "The crystal lies 17 meV per atom above another structure of this formula, a measured one (COD 8100893) in space group R-3c."]}, "run_times": {"this_property": ["r²SCAN single point with electric field gradients (16 atoms, 6×6×6 k-mesh): 7 s on 4 vCPUs (AMD EPYC).", "r²SCAN single point (16 atoms, 6×6×6 k-mesh): 10 s on 4 vCPUs (AMD EPYC).", "Together these used 68 vCPU-seconds."]}}